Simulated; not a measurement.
{"formula": "Mn4Te3Se", "space_group": "P-6m2", "property": "magnetocrystalline anisotropy and orbital moments", "method": {"name": "r²SCAN with spin–orbit coupling, in the projected form, by second variation", "program": "dft", "known_error": "On insulators with first-row d³ or high-spin d⁵ ions in our tests, it missed the measured anisotropy by up to 0.35 meV per magnetic atom. On eight of those in the DFT code, second variation missed by up to 0.13 meV, which was half of that crystal's measured value, and gave the wrong sign for one with a tiny anisotropy. r²SCAN has no unique form for spins that can tilt. On 60 random magnets with small cells, in the DFT code but with older PAW data and coarser k-meshes, the spin–orbit part in its multicollinear form, which we trust less, differed from the projected form's by a median of 21%, and had the other sign for 6. In the projected form, second variation came within 10% of self-consistent runs for 56 of the 58 of those that had both."}, "notes": ["The anisotropy is for 0 K, and includes the dipolar energy. We haven't tested the orbital moments against measurements.", "The remaining notes are on the crystal's structure and ground state.", "With spin–orbit coupling a gap in r²SCAN is usually too narrow, so it needn't be nearer the real one than the gap without.", "r²SCAN can choose the wrong magnetic order, or give one to a crystal that really has none."], "caution": "Some of these results are doubtful; see the notes after them.", "values": {"anisotropy_constant_MJ_per_m3": -0.55, "anisotropy_energy_meV_per_magnetic_atom": -0.16, "easy_plane_at_right_angles_to": "c", "direction_is_clear_of_the_known_error": false, "orbital_moments_μB": {"spins along c": {"Mn1": 0.031, "Mn2": 0.022}, "spins along a": {"Mn1": 0.03, "Mn2": 0.022}}}, "structure": {"cell": {"a": 4.05, "c": 13.105}, "sites": [["Mn", "2g", 0, 0, 0.1281], ["Mn", "2g", 0, 0, 0.3849], ["Te", "1c", "1/3", "2/3", 0], ["Te", "2i", "2/3", "1/3", 0.2563], ["Se", "1d", "1/3", "2/3", 0.5]], "relaxed_in": "r²SCAN", "starting_structure": "a calculated one from the Materials Project"}, "ground_state": {"method": "r²SCAN", "program": "dft", "energy_above_hull_meV_per_atom": 62, "magnetic_order": "antiferromagnetic"}, "notes_on_the_results": {"notes": ["In the calculated order, spins are opposed in all of the Mn2–Mn2 pairs at 3.02 Å and in all of the Mn1–Mn1 pairs at 3.36 Å. An element's sites are numbered as they come in the structure. The real crystal's pattern can be another.", "Spin–orbit coupling is added to the collinear state by second variation. In r²SCAN the spin moments within atomic spheres are Mn1 ±4.35, Mn2 ±4.37 μB. Without spin–orbit coupling, and on a rough k-mesh, the gap is about 0.8 eV.", "The spins come out lying in the plane at right angles to c. Along c they cost 0.159 meV per magnetic atom more, so K = −0.55 MJ/m³, to within about 0.03 from the k-points and their smearing. In our tests on insulators semilocal functionals have missed by as much as this K, so which direction is easiest is in some doubt.", "In meV per magnetic atom, the energy along a less that along c is made of −0.005 from spin–orbit coupling in second variation and −0.153 from the dipolar fields between the atoms (without a sample's shape). Half the change in each element's spin–orbit energy is Mn −0.054, Te +0.041, Se +0.005. That splits what two elements cause together equally between them, and would add up to the first part if second order were exact.", "Orbital moments are means over a site's atoms, projected on orthogonalised (Löwdin) atomic orbitals, in second variation, and positive where parallel to the atom's spin.", "The elements' parts nearly cancel, so second variation may be far off a self-consistent result.", "The dipolar part is summed over the spin density of the run without spin–orbit coupling. It leaves out each atom's field on itself, taking an atom to be all the points that lie nearest to it.", "In its projected form, r²SCAN sees the spin density only along the direction that is being tested, so a tilt of the spins away from that direction has no exchange field.", "By the DFT code's own check, second variation's spin–orbit part may be off even in sign, through terms of higher order in the coupling or too coarse a k-mesh.", "The finest k-mesh has 784 points, with a smearing of 0.05 eV. The directions are compared by their free energies at that smearing. The PAW data and the cutoff, of 528 eV, are the defaults of the DFT code.", "The remaining notes are on the crystal's structure and ground state.", "Without a U, the gap in r²SCAN of a compound with moments on an open d shell can be several times too narrow."]}, "run_times": {"this_property": ["r²SCAN single point (8 atoms, 98 k-points, spin-polarised): 42 s on 4 vCPUs (Intel Xeon).", "NumPy and SciPy, dipolar sum over the spin density: 11 s on 4 vCPUs (Intel Xeon).", "r²SCAN single point with force-theorem magnetic anisotropy, continued from the converged state, 2 runs (8 atoms, 98 k-points, spin-polarised): 1.7 min and 5.0 min (784-point k-mesh for the non-self-consistent bands) on 4 vCPUs (Intel Xeon).", "Together these used 30 vCPU-minutes."]}}